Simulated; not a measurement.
{"subject": "Diffusion of one W adatom on Mo(110) with Ti in a quarter of its top layer", "series": ["Adatoms on Mo(110) with Ti in a quarter of its top layer, in which the adatom changes", "W adatoms on Mo(110), with a solute in a quarter of its top layer, in which the solute changes"], "substrate": "The cell has Mo₆₀Ti₄ and one adatom, in 10.89 × 10.89 Å at 109°, and is 22.2 Å high. It was cut from the bcc crystal (a = 3.143 Å in r²SCAN+rVV10), with close-packed rows along x, and its lowest 32 atoms are held. The added element's arrangement is a chosen model, p(2×2), and wasn't compared with others, such as mixed, clustered or misfitted ones. The clean slab was relaxed in each semilocal method, also from one random shake, which found nothing lower by over 0.02 eV. No other reconstruction was tried, whatever the real face does.", "method": {"r²SCAN+rVV10": "Plane-wave PAW in the DFT code, with a cutoff of 450 eV (the middle of a smooth one), 3 × 3 k-points centred on Γ, Gaussian smearing of 0.15 eV extrapolated to zero, and a dipole correction. Spin is collinear, with a free moment. Each site and saddle is converged to 0.03 eV/Å on DFT's own forces, and each saddle's DFT curvature along its path is negative or nearly zero, unless a doubt says otherwise. Forces had an SCF tolerance of 1e-6 eV an atom, which is looser than the default. Each energy had the default, and the program's search for lower electronic states.", "PBEsol": "Converged in the same way at its own lattice constant (-0.4%), with a cutoff of 420 eV. Its points began at r²SCAN+rVV10's, and it had no search of its own for other sites or paths.", "RPBE": "Converged in the same way at its own lattice constant (+1.0%), with a cutoff of 420 eV. Its points began at r²SCAN+rVV10's, and it had no search of its own for other sites or paths.", "search": "The learned potential PET-MAD-S v1.6.0 and then PET-OMAD-S v1.0.0, corrected to this case's 19 r²SCAN+rVV10 points, proposed the structures. From 14 unlike places it found 2 sites and traced 4 paths between sites, and 2 exchanges with one surface atom, of which DFT followed the lowest if it came within about 0.6 eV of the hops. Every energy here is DFT's, but which sites a saddle joins, and the stability of each point in other directions, rest on that corrected potential. An exchange that DFT didn't follow can still end far below the adatom's lowest site.", "left_out": "The energies have no zero-point or thermal part, and no spin–orbit coupling. The cell is neutral, and the surface has no defects but those named."}, "known_errors": ["No measurement on a strained, capped, alloyed or partly covered metal was compared. Against 87 measured barriers on flat faces, mostly of metals, r²SCAN+rVV10's median error is 26% (0.08 eV), more often too high than too low, which misses our mark of 20%. Between cases that share an adatom or a substrate and differ by over 0.1 eV, it has the right order in 169 of 186 pairs, with a mean error of 47% of the mean difference. The measurements have errors too, and those of different laboratories sometimes differ severalfold. On the 67 that all three have, the median errors are 25% in r²SCAN+rVV10, 26% in PBEsol and 19% in RPBE.", "Against 26 measured adsorption energies of metal atoms, nearly all on metals, r²SCAN+rVV10's median error is 26% (0.53 eV; always guessing the measured median gives 15%), and it binds too strongly in 21. That misses our mark of 10%.", "A harder search from other starts, begun on another potential, was made for 24 random cases of this sort. It changed none of 31 barriers by over 0.03 eV, and 2 more had a value in only one of the searches. Rearranged structures are only met by chance, and it met one over 0.1 eV below the usual search's lowest in 1 of those cases. In one its lowest site was 1.6 eV (20%) higher.", "In 15 random cases on flat metals, two more layers with a finer k-mesh and more vacuum changed barriers by a mean of 0.01 eV (2% of their mean size) and at most 0.03 eV, and adsorption energies by a mean of 0.04 eV (1% or less of their mean size) and at most 0.14 eV. In 1 case the larger cell gave no barrier. In one more the two cells' lowest sites were unlike structures, 2.8 eV apart.", "In 11 random cases on flat metals, a wider cell changed barriers by a mean of 0.01 eV (3% of their mean size) and at most 0.07 eV, and adsorption energies by a mean of 0.04 eV (1% of their mean size) and at most 0.11 eV. In one more the two cells' lowest sites were unlike structures, 1.1 eV apart."], "meanings": "An adsorption energy is from the clean slab and the free atom, and is negative where the atom binds. A barrier for hopping is the highest saddle on the lowest route that was found from the adatom's lowest site to a copy of it, less that site's energy. A structure counts as rearranged, and not as a site, if an atom of the slab has left its place, or if the adatom lies over 2 Å below where it would touch the slab from above (by covalent radii).", "energies_eV": {"barrier for hopping, in the easiest direction": {"r²SCAN+rVV10": 1.349, "PBEsol": 1.334, "RPBE": 1.308}, "adsorption energy": {"r²SCAN+rVV10": -6.484, "PBEsol": -7.314, "RPBE": -6.091}}, "agreement_between_methods": ["The barrier for hopping spans 0.041 eV among these 3 methods, or 3% of their mean size.", "The adsorption energy spans 1.223 eV among these 3 methods, or 18% of their mean size.", "They agree on the sign of each energy that more than one of them gives."], "rates_per_second": {"about": "At 25, 100, 250 and 400 °C, for crossing one copy of that saddle from the site that its barrier counts from, by transition-state theory with no tunnelling or recrossing. Every method takes r²SCAN+rVV10's prefactors, which treat the adatom alone, on a held slab, as a quantum harmonic oscillator. The prefactors haven't been checked against measurements, and an error of 0.1 eV in a barrier changes a rate 49-fold at 25 °C and 5.6-fold at 400 °C.", "hopping, in the easiest direction": {"prefactor": "2.0e12, 2.0e12, 2.0e12, 2.0e12 (from vibrations of 1.9, 3.0 and 5.5 THz at the site, and 2.9 and 5.3 THz across the saddle)", "r²SCAN+rVV10": "3.2e-11, 1.2e-6, 2.0e-1, 1.6e2", "PBEsol": "5.6e-11, 1.9e-6, 2.8e-1, 2.0e2", "RPBE": "1.6e-10, 4.3e-6, 5.0e-1, 3.2e2", "fastest_over_slowest": "4.9, 3.6, 2.5, 2"}}, "routes_in_r²SCAN+rVV10": {"barrier for hopping, in the easiest direction": "Routes of this height span the whole plane. On the corrected potential one of them has 2 moves, of 2.4 and 3.1 Å, and advances by (-5.4, 0.0) Å."}, "sites_and_saddles_in_r²SCAN+rVV10": {"lowest site": {"place": "0.4 Å from a long bridge (the lattice's own site)", "nearest_neighbours_A": "2 Mo at 2.42, 1 Mo at 2.57", "height_over_the_clean_slab's_outermost_atom_A": 1.72, "most_displaced_atom_of_the_slab": "Ti, by 0.11 Å", "adatom's_Bader_charge_e": -0.31, "adatom's_Hirshfeld_moment_muB": 0.0, "change_in_the_work_function_eV": -0.35, "atoms_around_the_adatom_A": "W 0.00 0.00 0.00; Mo -0.59 -1.51 -1.79; Mo 1.23 1.06 -1.79; Mo -1.55 1.10 -1.72; Ti 2.10 -1.49 -1.61; Mo 0.32 -0.23 -3.95; Ti 0.27 3.63 -1.69; Ti -3.34 -1.46 -1.69"}, "saddle of the hop": {"energy_over_the_lowest_site_eV": 1.349, "place": "a short bridge", "nearest_neighbours_A": "1 Mo at 2.31, 1 Ti at 2.40", "height_over_the_clean_slab's_outermost_atom_A": 1.76, "most_displaced_atom_of_the_slab": "Ti, by 0.16 Å", "adatom's_Bader_charge_e": -0.38, "adatom's_Hirshfeld_moment_muB": 0.0, "change_in_the_work_function_eV": -0.25, "adatom's_rough_share_of_the_motion_along_the_path": 0.93, "atoms_around_the_adatom_A": "W 0.00 0.00 0.00; Mo -1.38 0.02 -1.85; Ti 1.53 0.04 -1.85; Mo -0.38 -2.45 -1.74; Mo 0.48 2.47 -1.73; Mo 2.33 -2.54 -1.79; Mo -2.27 2.60 -1.80; Mo -0.38 1.32 -3.96"}, "other site 1": {"energy_over_the_lowest_site_eV": 0.558, "place": "a long bridge (the lattice's own site)", "nearest_neighbours_A": "1 Mo at 2.38, 1 Ti at 2.47, 1 Mo at 2.70, 1 Mo at 2.72", "height_over_the_clean_slab's_outermost_atom_A": 1.7, "most_displaced_atom_of_the_slab": "Mo, by 0.15 Å", "adatom's_Bader_charge_e": -0.4, "adatom's_Hirshfeld_moment_muB": 0.0, "change_in_the_work_function_eV": -0.31, "atoms_around_the_adatom_A": "W 0.00 0.00 0.00; Mo 0.91 1.27 -1.80; Ti -0.99 -1.42 -1.77; Mo -1.80 1.15 -1.65; Mo 1.70 -1.33 -1.65; Mo -0.04 -0.07 -3.96; Mo -0.07 3.80 -1.76"}}, "clean_surface": {"work_function_eV": {"r²SCAN+rVV10": 4.68, "PBEsol": 4.63, "RPBE": 4.35}, "top_layer's_d_band_centre_from_the_Fermi_level_eV": {"r²SCAN+rVV10": {"Mo": -0.05, "Ti": 1.22}}}, "free_atom": {"moment_muB": {"r²SCAN+rVV10": 6.0, "PBEsol": 6.0, "RPBE": 6.0}, "note": "Each is that method's lowest state, while the real atom has 4 unpaired electrons (by ASE's table)."}, "run_times": ["r²SCAN+rVV10 relaxation of a bulk metal in the DFT code (1 atoms): 9 s on 8 vCPUs (AMD EPYC).", "r²SCAN+rVV10 relaxation of a clean slab (64 atoms): 448 s on 16 vCPUs (AMD EPYC).", "search for sites and paths on the learned potential PET-MAD-S v1.6.0 (65 atoms): 242 s on 8 vCPUs (AMD EPYC).", "r²SCAN+rVV10 single points that steer the search in the DFT code, 5 runs (65 atoms): 14 to 23 s each on one H100.", "search for sites and paths on the learned potential PET-OMAD-S v1.0.0, corrected to the DFT points so far, 3 runs (65 atoms): 118 to 232 s each on 8 vCPUs (AMD EPYC).", "r²SCAN+rVV10 points that settle a minimum, and its search for lower states, in the DFT code, 2 runs (65 atoms): 46 to 47 s each on one H100.", "r²SCAN+rVV10 points that settle a saddle, and its search for lower states, in the DFT code (65 atoms): 54 s on one H100.", "r²SCAN+rVV10 single point of a clean slab, with the search for lower states, in the DFT code (64 atoms): 565 s on 16 vCPUs (AMD EPYC).", "r²SCAN+rVV10 states of a free atom in the DFT code (1 atoms): 31 s on 8 vCPUs (AMD EPYC).", "r²SCAN+rVV10 single points for the adatom's vibrations in the DFT code, 2 runs (65 atoms): 22 to 24 s each on one H100.", "PBEsol relaxation of a bulk metal in the DFT code (1 atoms): 7 s on 8 vCPUs (AMD EPYC).", "PBEsol relaxation of a clean slab, 2 runs (64 atoms): 37 to 326 s each on 16 vCPUs (AMD EPYC).", "PBEsol single point of a clean slab, with the search for lower states, in the DFT code (64 atoms): 354 s on 16 vCPUs (AMD EPYC).", "PBEsol states of a free atom in the DFT code (1 atoms): 13 s on 8 vCPUs (AMD EPYC).", "PBEsol points that settle a minimum, and its search for lower states, in the DFT code (65 atoms): 31 s on one H100.", "PBEsol points that settle a saddle, and its search for lower states, in the DFT code (65 atoms): 36 s on one H100.", "RPBE relaxation of a bulk metal in the DFT code (1 atoms): 7 s on 8 vCPUs (AMD EPYC).", "RPBE relaxation of a clean slab, 2 runs (64 atoms): 28 to 434 s each on 16 vCPUs (AMD EPYC).", "RPBE single point of a clean slab, with the search for lower states, in the DFT code (64 atoms): 359 s on 16 vCPUs (AMD EPYC).", "RPBE states of a free atom in the DFT code (1 atoms): 13 s on 8 vCPUs (AMD EPYC).", "RPBE points that settle a minimum, and its search for lower states, in the DFT code (65 atoms): 33 s on one H100.", "RPBE points that settle a saddle, and its search for lower states, in the DFT code (65 atoms): 33 s on one H100."]}